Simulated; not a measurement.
{"formula": "Sr2SmNbO6", "space_group": "P2_1/c", "property": "effective masses", "method": {"name": "r²SCAN without spin–orbit coupling or phonons, as the bare bands' conductivity masses, averaged over each edge's carriers at 300 K", "program": "Our DFT code and BoltzTraP2 26.3.1"}, "notes": ["A carrier's mass is the harmonic mean over directions.", "The distance to the next band is the least at one k-point, among the states within 0.1 eV of the edge.", "Real 4f levels, which are left out, can lie within the gap, and then take the place of a band edge.", "Coordinates of k are in the reciprocal axes of the conventional cell.", "The remaining notes are on the crystal's structure and ground state.", "Sm is calculated as trivalent, with its 4f electrons held in the core, so their moment and levels are left out. Its PAW file is pslibrary's, regenerated with an added f projector that was set by agreement with VASP.", "Sm's empty 4f level may really lie below the conduction band, and narrow the gap.", "The gap in r²SCAN is usually too narrow, unless a real 4f level lies inside it."], "caution": "Some of these results are doubtful; see the notes after them.", "values": {"electron_mass_mₑ": 0.94, "electron_masses_by_direction_mₑ": {"along b": 0.78, "at 3° from a": 0.93, "at 3° from the normal to the ab plane": 1.2}, "electron_density_of_states_mass_mₑ": 0.91, "effective_density_of_conduction_states_at_300_K_per_cm3": 2.2e+19, "conduction_bottom_at": "Γ", "distance_to_the_next_conduction_band_eV": 0.08, "hole_mass_mₑ": 6.2, "hole_masses_by_direction_mₑ": {"at 3° from the normal to the bc plane": 5.4, "along b": 6.6, "at 3° from c": 6.8}, "hole_density_of_states_mass_mₑ": 14, "effective_density_of_valence_states_at_300_K_per_cm3": 1.3e+21, "valence_top_at": "near k = (0.03, 0.34, −0.31)", "distance_to_the_next_valence_band_eV": 0.0}, "structure": {"cell": {"a": 5.845, "b": 5.969, "c": 10.15, "beta": 124.89}, "sites": [["Sr", "4e", 0.2599, 0.0428, 0.7491], ["Sm", "2a", 0, 0, 0], ["Nb", "2d", 0.5, 0, 0.5], ["O", "4e", 0.1789, 0.0313, 0.2695], ["O", "4e", 0.2712, 0.6898, 0.0454], ["O", "4e", 0.3653, 0.2258, 0.0515]], "relaxed_in": "r²SCAN", "starting_structure": "a calculated one from the Materials Project"}, "ground_state": {"method": "r²SCAN", "program": "our DFT code", "energy_above_hull_meV_per_atom": 0, "magnetic_order_without_4f_moments": "none"}, "notes_on_the_results": {"notes": ["The remaining notes are on the crystal's structure and ground state.", "Learned potentials relaxed some other structures of this formula and put them higher, and DFT didn't calculate them, so one may still be lower."], "on_the_method": {"known_error": "We have no test on bands as narrow as its holes', whose masses depend strongly on the functional, and whose real carriers often hop as small polarons."}}, "run_times": {"this_property": ["Our DFT code, r²SCAN single point with band energies, 5 runs (20 atoms, 36 k-points): from 11 s (bands at 63 k-points) to 23 s (bands at 320 k-points) on 16 vCPUs (AMD EPYC), summing to 85 s.", "Our DFT code, r²SCAN single point with band energies (20 atoms, 36 k-points, bands at 1 k-point): 12 s on 4 vCPUs (AMD EPYC).", "BoltzTraP2, band interpolation and Boltzmann transport (20 atoms, 14 bands, 571 irreducible k-points): 11 s on 4 vCPUs (AMD EPYC).", "Together these used 24 vCPU-minutes."]}}